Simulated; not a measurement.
{"formula": "C12H12Br2CuN2O3", "space_group": "P-1", "property": "electric field gradients and quadrupole couplings", "method": {"name": "r²SCAN+rVV10", "program": "dft", "known_error": "In our tests on 74 crystals, none a known magnet or with a U, 83 quadrupole couplings lay typically 10% from the measured ones, but small ones can be far off, and in four salts with nearly degenerate d orbitals Fe's Mössbauer splittings were mostly 1.6 to 3 times too large."}, "notes": ["The gradients are for atoms at rest. Vzz is the tensor's principal value of largest size. A coupling is the size of eQVzz/h, for the isotope's tabulated quadrupole moment Q (Stone, IAEA, INDC(NDS)-0833, 2021). A site's number counts its element's sites in the structure's order.", "The gradients are those of the magnetic state, whose order, uneven filling of the orbitals or slight distortion can give a site a gradient or an asymmetry that the structure's symmetry forbids. Where it makes a site's atoms differ, the largest is given. An NQR line leaves out the hyperfine field of that order, which would split it.", "Our tests had no ²H, and no ¹⁴N in a molecule. Where water or a CH₃, NH₃ or NH₄ group turns, a measured coupling is an average, and can be far smaller.", "The remaining notes are on the crystal's structure and ground state.", "Without a U, the gap in r²SCAN+rVV10 of a compound with moments on an open d shell can be several times too narrow.", "r²SCAN+rVV10 can choose the wrong magnetic order, or give one to a crystal that really has none."], "caution": "Some of these results are doubtful; see the notes after them.", "values": {"sites": {"N1": {"Vzz_1e21_V_per_m2": -5.75, "asymmetry": 0.03, "isotope": "14N", "quadrupole_coupling_size_MHz": 2.84, "highest_NQR_line_MHz": 2.15}, "N2": {"Vzz_1e21_V_per_m2": -5.75, "asymmetry": 0.02, "isotope": "14N", "quadrupole_coupling_size_MHz": 2.84, "highest_NQR_line_MHz": 2.14}, "H1": {"Vzz_1e21_V_per_m2": 2.72, "asymmetry": 0.08, "isotope": "2H", "quadrupole_coupling_size_MHz": 0.188, "highest_NQR_line_MHz": 0.145}, "H2": {"Vzz_1e21_V_per_m2": 2.75, "asymmetry": 0.06, "isotope": "2H", "quadrupole_coupling_size_MHz": 0.19, "highest_NQR_line_MHz": 0.146}, "H3": {"Vzz_1e21_V_per_m2": 3.42, "asymmetry": 0.11, "isotope": "2H", "quadrupole_coupling_size_MHz": 0.237, "highest_NQR_line_MHz": 0.184}, "H4": {"Vzz_1e21_V_per_m2": 2.57, "asymmetry": 0.08, "isotope": "2H", "quadrupole_coupling_size_MHz": 0.177, "highest_NQR_line_MHz": 0.136}, "H5": {"Vzz_1e21_V_per_m2": 3.14, "asymmetry": 0.1, "isotope": "2H", "quadrupole_coupling_size_MHz": 0.217, "highest_NQR_line_MHz": 0.168}, "H6": {"Vzz_1e21_V_per_m2": 2.52, "asymmetry": 0.05, "isotope": "2H", "quadrupole_coupling_size_MHz": 0.174, "highest_NQR_line_MHz": 0.133}, "H7": {"Vzz_1e21_V_per_m2": 2.47, "asymmetry": 0.06, "isotope": "2H", "quadrupole_coupling_size_MHz": 0.171, "highest_NQR_line_MHz": 0.131}, "H8": {"Vzz_1e21_V_per_m2": 2.89, "asymmetry": 0.07, "isotope": "2H", "quadrupole_coupling_size_MHz": 0.199, "highest_NQR_line_MHz": 0.153}, "H9": {"Vzz_1e21_V_per_m2": 2.8, "asymmetry": 0.06, "isotope": "2H", "quadrupole_coupling_size_MHz": 0.194, "highest_NQR_line_MHz": 0.148}, "H10": {"Vzz_1e21_V_per_m2": 2.6, "asymmetry": 0.06, "isotope": "2H", "quadrupole_coupling_size_MHz": 0.18, "highest_NQR_line_MHz": 0.138}, "H11": {"Vzz_1e21_V_per_m2": 2.86, "asymmetry": 0.05, "isotope": "2H", "quadrupole_coupling_size_MHz": 0.197, "highest_NQR_line_MHz": 0.151}, "H12": {"Vzz_1e21_V_per_m2": 2.62, "asymmetry": 0.06, "isotope": "2H", "quadrupole_coupling_size_MHz": 0.181, "highest_NQR_line_MHz": 0.138}, "Cu": {"Vzz_1e21_V_per_m2": -3.35, "asymmetry": 0.78, "Vzz_axis": "at 81° to its shortest bond (to O)", "isotope": "63Cu", "quadrupole_coupling_size_MHz": 17.8, "highest_NQR_line_MHz": 9.78}, "C1": {"Vzz_1e21_V_per_m2": -2.69, "asymmetry": 0.94}, "C2": {"Vzz_1e21_V_per_m2": -2.61, "asymmetry": 0.97}, "C3": {"Vzz_1e21_V_per_m2": 2.31, "asymmetry": 0.35}, "C4": {"Vzz_1e21_V_per_m2": 3.14, "asymmetry": 0.87}, "C5": {"Vzz_1e21_V_per_m2": -2.97, "asymmetry": 0.52}, "C6": {"Vzz_1e21_V_per_m2": -3.1, "asymmetry": 0.54}, "C7": {"Vzz_1e21_V_per_m2": 2.37, "asymmetry": 0.34}, "C8": {"Vzz_1e21_V_per_m2": 3.1, "asymmetry": 0.89}, "C9": {"Vzz_1e21_V_per_m2": 2.76, "asymmetry": 0.05}, "C10": {"Vzz_1e21_V_per_m2": 3.54, "asymmetry": 0.18}, "C11": {"Vzz_1e21_V_per_m2": 3.49, "asymmetry": 0.2}, "C12": {"Vzz_1e21_V_per_m2": 3.06, "asymmetry": 0.24}, "O1": {"Vzz_1e21_V_per_m2": 15.6, "asymmetry": 0.56, "isotope": "17O", "quadrupole_coupling_size_MHz": 9.64, "highest_NQR_line_MHz": 2.74}, "O2": {"Vzz_1e21_V_per_m2": 15.6, "asymmetry": 0.55, "isotope": "17O", "quadrupole_coupling_size_MHz": 9.66, "highest_NQR_line_MHz": 2.75}, "O3": {"Vzz_1e21_V_per_m2": -12.6, "asymmetry": 0.9, "isotope": "17O", "quadrupole_coupling_size_MHz": 7.78, "highest_NQR_line_MHz": 2.09}, "Br1": {"Vzz_1e21_V_per_m2": 76.9, "asymmetry": 0.05, "isotope": "79Br", "quadrupole_coupling_size_MHz": 574, "highest_NQR_line_MHz": 287}, "Br2": {"Vzz_1e21_V_per_m2": 77.3, "asymmetry": 0.06, "isotope": "79Br", "quadrupole_coupling_size_MHz": 577, "highest_NQR_line_MHz": 289}}}, "structure": {"cell": {"a": 7.018, "b": 7.454, "c": 13.125, "alpha": 99.62, "beta": 103.35, "gamma": 99.46}, "sites": [["N", "2i", 0.1295, 0.043, 0.352], ["N", "2i", 0.1783, 0.962, 0.9391], ["H", "2i", 0.0441, 0.7662, 0.3586], ["H", "2i", 0.0659, 0.6893, 0.9409], ["H", "2i", 0.1193, 0.5697, 0.7529], ["H", "2i", 0.2091, 0.4889, 0.3833], ["H", "2i", 0.2116, 0.3915, 0.7639], ["H", "2i", 0.2119, 0.3769, 0.9554], ["H", "2i", 0.3759, 0.3889, 0.3205], ["H", "2i", 0.4023, 0.3963, 0.5527], ["H", "2i", 0.4003, 0.1414, 0.6524], ["H", "2i", 0.4483, 0.351, 0.939], ["H", "2i", 0.4615, 0.0348, 0.2352], ["H", "2i", 0.4934, 0.2941, 0.1407], ["Cu", "2i", 0.0432, 0.9567, 0.7899], ["C", "2i", 0.1306, 0.902, 0.4038], ["C", "2i", 0.1612, 0.8196, 0.9887], ["C", "2i", 0.2257, 0.3588, 0.3353], ["C", "2i", 0.2307, 0.2157, 0.4032], ["C", "2i", 0.2329, 0.9328, 0.5107], ["C", "2i", 0.2605, 0.8426, 0.0956], ["C", "2i", 0.2932, 0.2738, 0.9243], ["C", "2i", 0.2929, 0.1292, 0.9914], ["C", "2i", 0.3304, 0.2545, 0.5116], ["C", "2i", 0.3304, 0.1122, 0.5669], ["C", "2i", 0.3808, 0.0144, 0.1518], ["C", "2i", 0.3973, 0.1598, 0.0987], ["O", "2i", 0.0762, 0.3005, 0.2397], ["O", "2i", 0.2081, 0.1968, 0.816], ["O", "2i", 0.2273, 0.5091, 0.7386], ["Br", "2i", 0.2271, 0.6371, 0.1621], ["Br", "2i", 0.2318, 0.7337, 0.5832]], "relaxed_in": "r²SCAN+rVV10", "starting_structure": "a measured one from the Crystallography Open Database"}, "ground_state": {"method": "r²SCAN+rVV10", "program": "dft", "energy_above_hull_meV_per_atom": 309, "magnetic_order": "antiferromagnetic"}, "notes_on_the_results": {"notes": ["By Löwdin's projections, Cu's d orbitals hold 9.31 electrons, and dxy + dx²−y² − (dxz + dyz)/2 − dz² is −0.52, with z along the axis of Vzz. These counts move charge from anions to cations, so they compare only between sites with like neighbours, and to about 0.03 electron. A positive imbalance makes Vzz more positive, but uneven p orbitals, which aren't counted, often outweigh it.", "Where the asymmetry is near 1, Vzz's sign and axis say little."]}, "run_times": {"this_property": ["r²SCAN+rVV10 single point with electric field gradients (64 atoms, 72 k-points, spin-polarised): 5.4 min on 16 vCPUs (Intel Xeon).", "r²SCAN+rVV10 single point (64 atoms, 72 k-points, spin-polarised): 5.6 min on 16 vCPUs (Intel Xeon).", "Together these used 2.9 vCPU-hours."]}}